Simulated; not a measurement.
{"formula": "BiMgO3", "space_group": "R3", "property": "band gap under pressure", "method": {"name": "r²SCAN, from cells of slightly less and more volume with the shape and atoms relaxed, at 0 K", "program": "dft", "known_error": "In our tests of r²SCAN on nine mostly stiff crystals without moments, the gap's dE/d ln V was on average 1.0 eV from the measured one and its dE/dP 7 meV per GPa, though a soft crystal's error per GPa can be many times that."}, "notes": ["The slopes leave out spin–orbit coupling, which can change them.", "The remaining notes are on the crystal's structure and ground state.", "The gap in r²SCAN is typically 20 to 30% too narrow, by our tests."], "structure": {"cell": {"a": 5.542, "c": 14.216}, "sites": [["Bi", "3a", 0, 0, 0], ["Bi", "3a", 0, 0, 0.2738], ["Mg", "3a", 0, 0, 0.4829], ["Mg", "3a", 0, 0, 0.7745], ["O", "9b", 0.017, 0.313, 0.8731], ["O", "9b", 0.0289, 0.6151, 0.0435]], "relaxed_in": "r²SCAN", "starting_structure": "a calculated one from the Alexandria database"}, "values": {"gap_slope_with_pressure_meV_per_GPa": 11.6, "gap_slope_with_log_volume_eV": -1.41, "least_direct_gap_slope_with_log_volume_eV": -3.43, "hydrostatic_bulk_modulus_GPa": 122}, "ground_state": {"method": "r²SCAN", "program": "dft", "energy_above_hull_meV_per_atom": 76, "band_gap_eV": 1.25, "band_gap_with_spin_orbit_eV": 1.25, "magnetic_order": "none"}, "notes_on_the_results": {"notes": ["With 2% less and more volume (steps of 0.02 in ln V), and the shape and atoms relaxed, the pressure changes by +2.55 and −2.32 GPa, which is a bulk modulus of 122 GPa. Each 1% of volume changes a by 0.28% and c by 0.43%.", "The r²SCAN gap changes by +30 meV when squeezed and by −27 meV when stretched, so dE/d ln V is −1.41 eV and dE/dP is 11.6 meV per GPa.", "The least direct gap changes by +71 meV when squeezed and by −66 meV when stretched, so its dE/d ln V is −3.43 eV and its dE/dP is 28.1 meV per GPa."]}, "run_times": {"this_property": ["r²SCAN relaxation in a fixed cell, 5 runs (10 atoms, 7×7×7 k-mesh): from 10 s (2 steps) to 36 s (7 steps) on 16 vCPUs (AMD EPYC), summing to 90 s.", "r²SCAN single point with band energies, 3 runs (10 atoms, 4×4×4 k-mesh, bands at 55 k-points): 11 to 16 s each on 4 vCPUs (AMD EPYC), summing to 42 s.", "Together these used 27 vCPU-minutes."]}}